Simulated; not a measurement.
{"formula": "Zr9C2N4", "space_group": "P-3c1", "property": "relaxed structure and formation energy", "method": {"name": "r²SCAN", "program": "dft", "known_error": "On compounds other than oxides and halides in our tests, it missed measured formation enthalpies by 0.06 eV per atom and volumes by 1.6% on average. Its competing phases and elements may have used any of our builds. Put on one zero, their energies agreed within 0.13 meV per atom in nine of ten, but about one magnetic run in fifty ended in another state."}, "notes": ["A learned potential took the relaxation's first steps, and DFT finished it. No distortion of lower symmetry was looked for, except any that an order of spins or orbitals brings, so the crystal may be unstable against one.", "The hull is built from a list of measured and predicted phases of these elements, in the same method. Most of those were relaxed by a learned potential and then loosely by DFT, which in a few left the potential's cell as it was.", "In our tests the cohesive energies of 22 transition metals missed by 0.4 eV per atom on average, and a compound carries its elements' errors in proportion.", "The states at the Fermi level are averaged over about 0.1 eV.", "A label such as Zr1 counts that element's sites, in the structure's order.", "The formation energy is relative to ω-Zr (lower in r²SCAN than its usual form), graphite and N₂ molecules.", "Our list of phases has no other structure of this formula, so none was compared."], "caution": "Some of these results are doubtful; see the notes after them.", "values": {"formation_energy_eV_per_atom": -1.292, "energy_above_hull_meV_per_atom": 103, "cohesive_energy_eV_per_atom": 7.0, "band_gap_eV": 0.0, "states_at_fermi_level_per_eV_per_atom": 0.72, "unenhanced_sommerfeld_coefficient_mJ_per_K2_per_mol_of_atoms": 1.71, "density_g_per_cm3": 6.75, "volume_Å3_per_atom": 14.78, "magnetic_order": "ferromagnetic", "kind_of_order_is_decided_in_this_method": false, "dimensions_of_bonding": 3, "is_polar": false, "nearest_neighbours_Å": {"Zr–N": 2.28, "Zr–C": 2.29}, "neighbours": {"Zr1": "2 N at 2.28 Å, 2 C at 2.34 Å and 12 Zr at 3.22 to 3.31 Å", "Zr2": "3 N (1 at 2.28, 1 at 2.30 and 1 at 2.32 Å), 1 C at 2.29 Å and 12 Zr at 3.18 to 3.36 Å", "C": "6 Zr (3 at 2.29 and 3 at 2.34 Å)", "N1": "6 Zr (3 at 2.28 and 3 at 2.32 Å)", "N2": "6 Zr (3 at 2.28 and 3 at 2.30 Å)"}, "lowest_mixture_of_other_formulas": [{"formula": "Zr6C3N2", "space_group": "C2/m", "share_of_atoms": 0.489, "formation_energy_eV_per_atom": -1.358, "structure_is_by_analogy": true}, {"formula": "Zr2N", "space_group": "P4_2/mnm", "share_of_atoms": 0.467, "formation_energy_eV_per_atom": -1.38, "structure_is_from": "the Materials Project"}, {"formula": "ZrN", "space_group": "P6_3/mmc", "share_of_atoms": 0.044, "formation_energy_eV_per_atom": -1.953, "structure_is_from": "our own calculations"}], "energy_above_that_mixture_meV_per_atom": 103}, "structure": {"cell": {"a": 5.683, "c": 15.853}, "sites": [["Zr", "6f", 0.3276, 0, 0.25], ["Zr", "12g", 0.0087, 0.3456, 0.9165], ["C", "4c", 0, 0, 0.1603], ["N", "4d", "1/3", "2/3", 0.0056], ["N", "4d", "1/3", "2/3", 0.3288]], "relaxed_in": "r²SCAN", "before_relaxation": {"source": "a calculated one from the Alexandria database", "space_group": "P-3c1", "cell": {"a": 5.709, "c": 15.916}, "sites": [["Zr", "6f", 0.3275, 0, 0.25], ["Zr", "12g", 0.0086, 0.3453, 0.9163], ["C", "4c", 0, 0, 0.1604], ["N", "4d", "1/3", "2/3", 0.0057], ["N", "4d", "1/3", "2/3", 0.3286]]}}, "notes_on_the_results": {"notes": ["Its moments are too faint for the states to be ranked, so the kind of order isn't decided.", "Through its 2 C and 2 N, Zr1 shares edges with 4 Zr, and corners with 12 Zr (Zr–N/C–Zr 90 to 176°). Through its 1 C and 3 N, Zr2 shares edges with 4 Zr, and corners with 12 Zr (Zr–N/C–Zr 90 to 176°).", "The ZrN in the mixture lies 16 meV per atom below a measured form, which is in space group Fm-3m (COD 1538058).", "DFT often gives a metal weak moments that the real one lacks, so this one's may not be real."]}, "run_times": {"relaxation_and_ground_state": ["The learned potential PET-MAD, first guess at the structure, which DFT may not use (30 atoms): 11 s on 4 vCPUs (Intel Xeon).", "r²SCAN single point, 11 runs: from 13 s (30 atoms, 72 k-points, light settings) to 3.3 min (30 atoms, 72 k-points, spin-polarised, light settings) on 4 vCPUs, summing to 18 min.", "r²SCAN relaxation (30 atoms, 144 k-points, spin-polarised, 5 steps): 42 s on 16 vCPUs (AMD EPYC).", "r²SCAN single point with band energies (30 atoms, 243 k-points, bands at 69 k-points, spin-polarised): 48 s on 16 vCPUs (AMD EPYC).", "Together these used 95 vCPU-minutes."]}}